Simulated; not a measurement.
{"formula": "Tl3GdS3", "space_group": "P2_1/m", "property": "relaxed structure and formation energy", "method": {"name": "r²SCAN+rVV10", "program": "our DFT code"}, "notes": ["A learned potential took the relaxation's first steps, and DFT finished it. No distortion of lower symmetry was looked for, except any that an order of spins or orbitals brings, so the crystal may be unstable against one.", "The values with spin–orbit coupling rest on a further run, with no atom moved and the spins started along c. All the others leave it out. In our tests on six compounds, our DFT code and VASP differed by 0.01 eV per atom on average in the coupling's effect on the formation energy.", "The hull is built from a list of measured and predicted phases of these elements, in the same method. Most of those were relaxed by a learned potential and then loosely by DFT, which in a few left the potential's cell as it was.", "Without spin–orbit coupling, which lowers free atoms of Tl, Pb, Bi and Po, the cohesive energy is too high.", "A label such as Tl1 counts that element's sites, in the structure's order.", "Our list of phases has no other structure of this formula, so none was compared.", "Its gap is called direct or indirect in the zone of the magnetic cell, which is twice as large as the crystal's primitive cell and folds its bands.", "The gap in r²SCAN+rVV10 is typically 20 to 30% too narrow, by our tests.", "With spin–orbit coupling a gap in r²SCAN+rVV10 is usually too narrow, so it needn't be nearer the real one than the gap without.", "r²SCAN+rVV10 can choose the wrong magnetic order, or give one to a crystal that really has none."], "caution": "Some of these results are doubtful; see the notes after them.", "values": {"formation_energy_eV_per_atom": -1.153, "energy_above_hull_meV_per_atom": 0, "cohesive_energy_eV_per_atom": 4.09, "band_gap_eV": 1.27, "gap_is_direct": false, "least_direct_gap_eV": 1.6, "density_g_per_cm3": 7.14, "volume_Å3_per_atom": 28.8, "magnetic_order": "antiferromagnetic", "kind_of_order_is_decided_in_this_method": true, "net_moment_μB_per_formula_unit": 0.0, "formation_energy_with_spin_orbit_eV_per_atom": -1.098, "band_gap_with_spin_orbit_eV": 1.17, "dimensions_of_bonding": 3, "is_polar": false, "nearest_neighbours_Å": {"Gd–S": 2.74, "Tl–S": 2.91}, "neighbours": {"Tl1": "5 S (1 at 2.92, 2 at 3.15 and 2 at 3.19 Å)", "Tl2": "3 S (2 at 2.91 and 1 at 2.95 Å) [TlS₃ trigonal pyramid]", "Tl3": "4 S (2 at 2.91, 1 at 3.07 and 1 at 3.25 Å) [TlS₄, all to one side, with angles of 82, 83, 88 and 159°]", "Gd": "6 S (1 at 2.74, 3 at 2.76 and 2 at 2.78 Å) [GdS₆ octahedron, angles 86 to 94°]", "S1": "2 Gd at 2.76 Å and 4 Tl (1 at 2.92, 1 at 2.95 and 2 at 3.19 Å)", "S2": "1 Gd at 2.74 Å and 5 Tl (4 at 2.91 and 1 at 3.25 Å)", "S3": "3 Gd (1 at 2.76 and 2 at 2.78 Å) and 3 Tl (1 at 3.07 and 2 at 3.15 Å)"}, "shortest_distances_of_other_pairs_Å": {"Tl–Tl": 3.79}, "lowest_mixture_of_other_formulas": [{"formula": "TlGdS2", "space_group": "R-3m", "share_of_atoms": 0.571, "formation_energy_eV_per_atom": -1.693, "structure_is_from": "the Materials Project"}, {"formula": "Tl2S", "space_group": "P3", "share_of_atoms": 0.429, "formation_energy_eV_per_atom": -0.418, "structure_is_from": "the Materials Project"}], "energy_above_that_mixture_meV_per_atom": -6}, "structure": {"cell": {"a": 8.569, "b": 4.047, "c": 11.698, "beta": 96.43}, "sites": [["Tl", "2e", 0.1062, 0.25, 0.3525], ["Tl", "2e", 0.1755, 0.25, 0.856], ["Tl", "2e", 0.6637, 0.25, 0.8829], ["Gd", "2e", 0.6121, 0.25, 0.3831], ["S", "2e", 0.1678, 0.25, 0.6035], ["S", "2e", 0.5815, 0.25, 0.1473], ["S", "2e", 0.6101, 0.25, 0.6191]], "relaxed_in": "r²SCAN+rVV10", "before_relaxation": {"source": "a guess, made by putting other elements into another crystal's structure, and relaxing or resizing it with learned potentials", "space_group": "P2_1/m", "cell": {"a": 8.746, "b": 4.059, "c": 11.915, "beta": 94.29}, "sites": [["Tl", "2e", 0.1139, 0.25, 0.3606], ["Tl", "2e", 0.1683, 0.25, 0.8522], ["Tl", "2e", 0.6464, 0.25, 0.8785], ["Gd", "2e", 0.613, 0.25, 0.3833], ["S", "2e", 0.1703, 0.25, 0.6068], ["S", "2e", 0.5933, 0.25, 0.1511], ["S", "2e", 0.6051, 0.25, 0.6159]]}}, "notes_on_the_results": {"notes": ["Through its 5 S, Tl1 shares edges with 4 Tl and 4 Gd, and corners with 5 Tl (Tl–S–Tl 77 to 171°) and 4 Gd. Through its 3 S, Tl2 shares edges with 1 Tl and 2 Gd, and corners with 9 Tl (Tl–S–Tl 76 to 172°). Through its 4 S, Tl3 shares edges with 3 Tl and 2 Gd, and corners with 8 Tl (Tl–S–Tl 76 to 172°) and 2 Gd. Through its 6 S, Gd shares edges with 8 Tl and 4 Gd, and corners with 6 Tl.", "The formation energy is relative to hcp Tl, ferromagnetic hcp Gd and orthorhombic S₈.", "Its band edges weren't searched for again with spin–orbit coupling, so its gap with that may be too wide."], "on_the_method": {"known_error": "On compounds with a large volume per atom in our tests, it missed measured formation enthalpies by 0.06 eV per atom and volumes by 1.7% on average. Its competing phases and elements may have used any of our builds. Put on one zero, their energies agreed within 0.13 meV per atom in nine of ten, but about one magnetic run in fifty ended in another state."}}, "run_times": {"relaxation_and_ground_state": ["The learned potential PET-OMat, first guess at the structure, which DFT may not use (14 atoms): 9 s on 4 vCPUs (AMD EPYC).", "Our DFT code, r²SCAN+rVV10 single point, 5 runs (14 atoms, spin-polarised): from 16 s (24 k-points, light settings) to 30 s (30 k-points, light settings) on 4 vCPUs (Intel Xeon), summing to 2.0 min.", "Our DFT code, r²SCAN+rVV10 single point, 7 runs (28 atoms, spin-polarised, light settings): from 10 s (8 k-points) to 17 s (15 k-points) on 16 vCPUs (Intel Xeon), summing to 94 s.", "Our DFT code, r²SCAN+rVV10 relaxation, 4 runs (spin-polarised): from 15 s (14 atoms, 100 k-points, 2 steps) to 2.0 min (28 atoms, 60 k-points, 2 steps) on 16 vCPUs, summing to 3.2 min.", "Our DFT code, r²SCAN+rVV10 single point with band energies, 4 runs (28 atoms, spin-polarised): from 41 s (8 k-points, bands at 13 k-points) to 4.2 min (60 k-points, bands at 115 k-points) on 16 vCPUs (Intel Xeon), summing to 9.3 min.", "Our DFT code, r²SCAN+rVV10+SOC single point with band energies (28 atoms, 8 k-points, bands at 13 k-points): 90 s on 16 vCPUs (Intel Xeon).", "Together these used 4.3 vCPU-hours."]}}